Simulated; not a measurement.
{"formula": "La2InSn8", "space_group": "P4/mmm", "property": "optical response and colour of a metal", "method": {"name": "r²SCAN", "program": "dft", "known_error": "In our tests on 21 metals, its reflectance near 633 nm missed the measured one by 4 percentage points in the median, but by 19 to 28 in copper, TiN and AuAl₂, and in an earlier test by 38 in VN."}, "notes": ["The spectrum is that of independent particles, without local fields or spin–orbit coupling. The free electrons' damping isn't calculated, but taken as 0.1 eV. The transitions between bands are smeared by 0.1 eV, and their lifetimes, which would smooth peaks and dips, are left out.", "A reflectance is a flat surface's at normal incidence, and the colour is that of its mirror reflection in daylight. They and ε are means over polarisations. The film is free-standing and has that mean ε, and the sunlight is AM1.5G. The sphere is far smaller than the wavelength, and a value for a range is a mean over photon energy.", "r²SCAN misplaces the f levels of La, so the transitions from or to them are unreliable.", "The lowest plasmon is taken as the first energy at which ε₁ rises through zero with an ε₂ under 2, or under 5 if that zero is sharp. The strongest peak of energy loss can lie far higher. Over 8 eV ε₁ often grazes zero, so the plasmon can be many eV wide, and another zero could have counted. Its energy hasn't been tested against measurement.", "The remaining notes are on the crystal's structure and ground state.", "r²SCAN puts grey tin, the reference for Sn, about 0.1 eV per atom too far below white tin, the metal (against the real difference in Mehl et al., arXiv:2010.07168). So a metal's formation energy can be about 0.1 eV too high for each Sn atom, as our fit to measured intermetallics also finds, with a wide scatter. That changes its energy above the hull only where elemental Sn is a competing phase."], "values": {"unscreened_plasma_energy_of_free_electrons_eV": 4.86, "least_unscreened_plasma_energy_over_polarisations_eV": 3.85, "polarisation_of_plasmon_and_onset": "across c", "lowest_plasmon_eV": 13.23, "interband_onset_eV": null, "reflectance_percent": {"450 nm": 69, "550 nm": 71, "633 nm": 71, "650 nm": 72}, "permittivity_at_633_nm": {"ε1": -15, "ε2": 24}, "interband_ε2": {"0.5 eV": 116, "0.75 eV": 93, "1 eV": 64, "1.25 eV": 43, "1.5 eV": 32, "2 eV": 24, "3 eV": 12, "5 eV": 5.6}, "plasmonic_quality_−ε1/ε2_at_633_nm": 0.6, "colour_CIELAB": {"L*": 88, "a*": -1, "b*": 2, "C*": 2}, "sunlight_absorbed_by_an_opaque_piece_percent": 26, "daylight_through_a_10_nm_film_percent": 17, "width_of_hyperbolic_range_eV": 0.0, "absorption_of_a_small_sphere_in_water_um2_per_um3": {"400 to 700 nm": 12, "700 to 1350 nm": 2.7}, "mean_interband_ε2_from_800_to_2500_nm": 66}, "structure": {"cell": {"a": 4.65, "c": 14.713}, "sites": [["La", "2g", 0, 0, 0.3381], ["In", "1a", 0, 0, 0], ["Sn", "2e", 0, 0.5, 0.5], ["Sn", "2h", 0.5, 0.5, 0.3147], ["Sn", "4i", 0, 0.5, 0.1533]], "relaxed_in": "r²SCAN", "starting_structure": "a calculated one from the Alexandria database"}, "ground_state": {"method": "r²SCAN", "program": "dft", "energy_above_hull_meV_per_atom": 88, "magnetic_order": "none"}, "notes_on_the_results": {"notes": ["The free electrons' plasma energy is 4.86 eV (5.3 across c and 3.8 along c). The plasmon is given for light polarised across c, where the crystal conducts best. With the transitions between bands, the lowest plasmon lies at 13.23 eV, where that polarisation's ε₁ rises through zero and ε₂, with the free electrons' part, is 0.22.", "For light polarised across c, the ε₂ of the transitions between bands is already over 1 at 0.3 eV, the lowest energy that is looked at, so no onset is given. A clear window, in which it stays under 1 just above the plasmon, is looked for only where the plasmon lies under 5 eV.", "At 633 nm, depending on the polarisation, it reflects 74% across c and 66% along c, a contrast of 7 points by the unrounded values.", "The absorption of a small sphere of it in water has no strong, clear peak between 0.5 and 5 eV, but rises to 85 μm² per μm³ by 5 eV. The sphere's plasmon needs ε₁ near −3.5 and a small ε₂."]}, "run_times": {"this_property": ["r²SCAN single point with independent-particle optics (11 atoms, 196 k-points, 98-point k-mesh for the optics, 186 bands, k·p interpolation between the k-points): 1.7 min on 4 vCPUs (AMD EPYC)."]}}